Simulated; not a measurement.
{"property": "adsorption energy", "adsorbate": "SiCl4", "adsorbate_name": "silicon tetrachloride", "adsorbate_formula": "Cl4Si", "surface": "bare anatase TiO₂(001)", "series": ["Adsorption of the chlorosilanes on bare anatase TiO₂(001), changing the number of Cl", "Adsorption of the compounds MCl4 on bare anatase TiO₂(001), changing the central atom M", "Adsorption of SiCl4 on bare TiO₂ and SrTiO₃, changing the form and face", "Adsorption of SiCl4 on anatase TiO₂(001), changing how the surface is ended"], "definition": "The energy of the slab with one adsorbate, less those of the relaxed clean slab and the free adsorbate, so that a negative one means binding. It has no zero-point, thermal or spin–orbit term.", "method": "Plane-wave PAW DFT, with a dipole correction and Gaussian smearing of 0.01 eV, extrapolated to none. r²SCAN+rVV10 relaxed the slabs at a cutoff of 570 eV with a shifted 2×2 mesh. rev-vdW-DF2, RPBE-D3, HSE06-D3 and ωB97M-V are self-consistent single points on those structures, at 510 eV (570 for ωB97M-V). D3 is the dftd3 library's, with zero damping for RPBE and Becke–Johnson damping for HSE06. The free adsorbate is in a box, at Γ. The DFT code's cutoffs are the middle of a smooth edge, and its single points have its search for lower electronic states. The slab's runs have no spin, and that with the adsorbate was tested for a magnetic state.", "slab": "The slab was cut from the bulk crystal, with 4 trilayers, of which the lowest 2 are held. Its back is bare and relaxed. Its cell has 72 O and 36 Ti, and one adsorbate on one side, which is 0.78 per nm².", "search": "The learned potential PET-MAD with D3 and another learned potential proposed poses from 208 starts and 48 further moves. DFT took a few steps in 12 trials, and went on to relax 3. The search was for the whole molecule, and didn't look for its reactions, whose products may lie much lower. Starts were put in contact, so a barrier may lie between the gas and a structure here.", "known_errors": "Against 25 measured energies of small molecules on bare MgO, TiO₂ and ZnO, r²SCAN+rVV10 passed our check. It missed them by 0.12 eV on average (20% of their mean), always binding too strongly, and changes between like cases by 0.08 eV (23%). The other methods' errors in the energies were 9% in rev-vdW-DF2, 17% in RPBE-D3, 24% in HSE06-D3 and 19% in ωB97M-V. None of those adsorbates had Cl or Si, so this case counts as unchecked. In 76 adsorptions of molecules on silicon and, less often, its oxide and nitride, mostly weak ones, the mean differences from our values corrected to CCSD(T) were 8% (0.05 eV) for r²SCAN+rVV10, 10% for rev-vdW-DF2, 12% for ωB97M-V, 15% for RPBE-D3 and 17% for HSE06-D3. In 70 random cases, two searches that were at least as thorough as this one differed by over 0.05 eV in five (by up to 1.2 eV, or about 50%), and in a sixth only one of them found a minimum with the molecule whole. So a lower structure is missed in a few per cent or more. In 25 cases, 1.3 to 2 times the area moved the energy by 0.02 eV on average (1%), and 0.19 at most. In 27 cases on nine crystalline faces, a slab half as thick again moved it by 0.01 eV on average (1%) and 0.08 at most, but on rutile TiO₂(110) the thickness moved it by up to 0.3 eV (12%).", "notes": ["This slab is the plain cut, which leaves out any reconstruction of the real clean face. An adsorbate can open its strained Ti–O–Ti bridges.", "The energies here count from a higher, metastable form."], "adsorption_energy_eV": {"r²SCAN+rVV10": -1.97, "rev-vdW-DF2": -1.62, "RPBE-D3": -1.34, "HSE06-D3": -2.25, "ωB97M-V": -1.92}, "agreement": "The 5 functionals agree on the sign. They span 0.91 eV, or 46% of r²SCAN+rVV10's value.", "lower_product_from_another_start": {"about": "So in r²SCAN+rVV10 the whole adsorbate is at best metastable. The barrier to this wasn't calculated and may be high, and other products may lie lower.", "binding": "It is split into Cl3Si (bonded to the surface's O and Ti) and Cl (bonded to the surface's Ti). Within the adsorbate 1 Si–Cl bond opened. Within the slab 1 Ti–O bond opened.", "energy_from_the_same_zero_eV": {"r²SCAN+rVV10": -2.78, "rev-vdW-DF2": -2.38, "RPBE-D3": -2.24, "HSE06-D3": -3.06, "ωB97M-V": -2.78}}, "log10_of_the_desorption_rate_per_s": {"about": "Only an estimate, which takes the binding energy for the barrier. Its prefactor of 1e16 per second is assumed, and could be off by two or three powers of ten. Each 0.1 eV of error in the energy is about another, and r²SCAN+rVV10 mostly binds too strongly, so the true rate is probably higher, and may lie outside the range. A reaction may come first.", "150 °C": {"r²SCAN+rVV10": -7, "range_over_the_functionals": [-11, 0]}, "300 °C": {"r²SCAN+rVV10": -1, "range_over_the_functionals": [-4, 4]}}, "in_r²SCAN+rVV10": {"geometry": {"about": "A bond here is a distance within 0.4 Å of the sum of two covalent radii, or 0.3 Å with H.", "binding": "2 of its Cl are each bonded to 1 Ti of the surface; its Si is bonded to 1 O of the surface.", "bonds_to_the_surface": {"adsorbate Cl (which had bonds to 1 Si) to surface Ti (which had bonds to 5 O)": {"ang": [2.42, 2.52], "bond_index_ICOBI": [0.49, 0.39]}, "adsorbate Si (which had bonds to 4 Cl) to surface O (which had bonds to 2 Ti)": {"ang": [1.63], "bond_index_ICOBI": [0.81]}}, "height_of_its_lowest_Cl_over_the_outermost_O_ang": 1.95, "its_most_changed_bonds_free_and_adsorbed_ang": {"Si–Cl": [[2.022, 2.31], [2.022, 2.243], [2.022, 2.063], [2.022, 2.061]]}, "largest_move_in_the_slab_but_for_H_ang": {"O": 0.38}, "shortest_distance_to_its_periodic_images_ang": 6.95}, "parts_of_the_energy_eV": {"straining_the_slab": 1.62, "straining_the_adsorbate": 3.11, "joining_the_two_in_those_shapes": -6.7}, "rVV10's_term_within_the_whole_eV": -0.43, "bader_charges_e": {"net_on_the_adsorbate's_atoms": 0.14, "at_its_closest_bonds_before_and_after": {"adsorbate Si (which had bonds to 4 Cl)": [3.03, 3.07], "surface O (which had bonds to 2 Ti)": [-1.1, -1.49], "adsorbate Cl (which had bonds to 1 Si)": [-0.76, -0.68], "surface Ti (which had bonds to 5 O)": [2.29, 2.29]}}, "dipole_of_the_free_adsorbate_debye": 0.0, "shift_of_the_vacuum_level_on_adsorption_eV": 0.73, "vibrations": {"about": "Harmonic and unscaled. The slab is fixed but for atoms bonded to the adsorbate (unless 6.5 or more times as heavy as their partner), so some modes are partly the slab's. The zero-point change is with all of it fixed. The adsorbed list has only modes with over 12% of their kinetic energy on the adsorbate, so it may lack the Si–O stretching against the surface, in which mostly the slab's lighter atom moves. Modes against the surface are rough, and those under 100 cm⁻¹ aren't listed.", "free_per_cm": [614, 611, 611, 416, 218, 218, 218, 145, 145], "adsorbed_per_cm": [895, 583, 513, 457, 425, 388, 358, 341, 306, 294, 272, 253, 221, 213, 188, 175, 137], "change_of_zero_point_energy_on_adsorption_eV": 0.03}, "structure": {"about": "In Å, from the slab's nearest atom, with z along the outward normal.", "cell_ang": [[11.325, 0.0, 0.0], [0.0, 11.325, 0.0], [0.0, 0.0, 29.0]], "adsorbate": ["Si 0.12 -0.04 1.63", "Cl 0.61 2.15 1.62", "Cl -0.38 -2.29 1.56", "Cl 1.90 -0.50 2.56", "Cl -1.53 0.27 2.82"], "nearest_atoms_of_the_slab": ["O 0.00 0.00 0.00", "Ti -0.02 -2.36 -0.83", "Ti 0.02 1.86 -0.81", "O -0.06 3.67 -0.58", "O 0.01 -4.08 -0.58", "O 1.88 1.75 -1.28", "O -1.87 -2.01 -1.27", "O 3.77 -0.12 -0.40", "O 1.82 -2.00 -1.24", "O -1.86 1.72 -1.24"]}}, "orbital_levels_from_the_vacuum_eV": {"about": "A thin slab's edges differ from a thick crystal's, and may be those of either face. An empty level within 1.2 eV of the vacuum is left out.", "r²SCAN+rVV10": {"clean_slab_over_the_whole_zone": {"highest_filled": -6.82, "lowest_empty": -4.43}, "free_adsorbate": {"highest_filled": -8.47, "lowest_empty": -1.39}, "clean_slab_on_the_mesh": {"highest_filled": -6.86, "lowest_empty": -4.22}, "with_the_adsorbate_on_the_mesh": {"highest_filled": -7.6, "lowest_empty": -4.97, "shares_of_those_on_the_adsorbate": [0.01, 0.0]}}, "HSE06": {"clean_slab_over_the_whole_zone": {"highest_filled": -7.5, "lowest_empty": -3.97}, "free_adsorbate": {"highest_filled": -9.15, "lowest_empty": -1.26}, "clean_slab_on_the_mesh": {"highest_filled": -7.55, "lowest_empty": -3.75}, "with_the_adsorbate_on_the_mesh": {"highest_filled": -8.3, "lowest_empty": -4.53, "shares_of_those_on_the_adsorbate": [0.3, 0.0]}}}, "runs_below": "They are those on the slab with its adsorbate, and any that ran out of memory. The references' had like inputs, and are left out with their warnings. The first steps were stopped after six on purpose, which the DFT code can call a failure.", "run_times": ["relaxations with a learned potential, and not DFT (113 atoms): 10 s on one shared H100.", "search for poses with the learned potential PET-MAD-S 1.6.0 and D3 (113 atoms): 1,234 s on 16 vCPUs (AMD EPYC).", "r²SCAN+rVV10 first steps from several poses in the DFT code, 4 runs (113 atoms): 473 to 1,047 s each on 8 vCPUs (AMD EPYC, Intel Xeon).", "r²SCAN+rVV10 relaxation, 3 runs (113 atoms): 282 to 552 s each on 8 vCPUs (AMD EPYC).", "r²SCAN+rVV10 forces at displaced structures, for vibrations, in the DFT code (113 atoms): 7,521 s on 8 vCPUs (Intel Xeon).", "r²SCAN+rVV10 single point, 2 runs (113 atoms): 232 to 363 s each on 16 vCPUs (AMD EPYC).", "rev-vdW-DF2 and RPBE single points, 2 runs (113 atoms): 125 to 133 s each on 8 vCPUs (AMD EPYC).", "HSE06 single point, 2 runs (113 atoms): 24 to 30 s each on one H200.", "ωB97M-V single point, 2 runs (113 atoms): 75 to 77 s each on one H200."]}